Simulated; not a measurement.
{"formula": "AlGeO3", "space_group": "P-31m", "property": "point defect", "of": {"defect": "S on O's site"}, "method": {"name": "r²SCAN supercell at one k-point, searched from several starting structures in PBEsol, corrected for its size, and set against HSE06's band edges", "program": "VASP 6.6.1, with our DFT code for the band edges and the permittivity, and pydefect 0.10.1 for the correction", "known_error": "This sort of defect wasn't checked systematically, but donors' levels deeper than 0.1 eV were 0.4 eV from measured ones on average, and anion vacancies' 0.6 eV; formation energies were 0.5 eV off for Schottky and Frenkel pairs, nearly all in halides, and a like calculation of neutral oxygen vacancies was 0.8 eV off."}, "notes": ["Charges from +4 to −2 were calculated, in a supercell of 80 atoms whose images lie 9.6 Å apart. There, at one mean-value k-point, away from Γ, VASP relaxed 24 defect structures with PBEsol, and then, with r²SCAN, the best at each charge that the defect held. A relaxation stops, often at its first step in the second functional, once it is predicted to gain under 4 meV more in the first or 8 meV in the second, and that gain is counted. One that runs out of steps may have up to 50 meV left. The size correction (after Kumagai and Oba) uses a static permittivity of 6.8 to 9.9 by axis.", "O₂ is taken as no richer than at 1000 K and 1 bar, and all else is at 0 K.", "An electron that might trap itself beside it wasn't sought. Only the nearest neighbours are listed, so longer bonds may be left out. HSE06 often makes so wide a gap too narrow, by a few tenths of an eV or, in the widest, by over 2 eV, so levels may lie further from one edge or both than is given, and one just inside the true gap may be missed. The edges' error also passes into the formation energies of charged states, and of those with a shallow or localised carrier.", "The remaining notes are on the crystal's structure and ground state.", "The gap in r²SCAN is typically 20 to 30% too narrow, by our tests."], "caution": "Some of these results are doubtful; see the notes after them.", "values": {"host_band_gap_eV": 5.04, "stable_charges": [0], "further_charges_may_be_stable": true, "transition_levels": [], "formation_energy_with_fermi_level_at_valence_band_top_eV": {"0": 1.85}, "formation_energy_with_fermi_level_in_mid_gap_eV": 1.85, "growth_for_these_energies": {"favours_the_defect": "most", "chemical_potentials_from_elements_at_0_K_eV": {"S": -0.6, "O": -2.73}, "in_equilibrium_with": ["the phases into which the crystal would decompose, in its place", "solid GeO₂ from the Materials Project", "solid GeS₂ from the Materials Project"]}}, "structure": {"cell": {"a": 4.822, "c": 5.785}, "sites": [["Al", "2c", "1/3", "2/3", 0], ["Ge", "2e", 0, 0, 0.2916], ["O", "6k", 0.3446, 0, 0.1798]], "relaxed_in": "r²SCAN", "starting_structure": "a calculated one from the Open Quantum Materials Database"}, "ground_state": {"method": "r²SCAN", "program": "our DFT code", "energy_above_hull_meV_per_atom": 19, "magnetic_order": "none"}, "notes_on_the_results": {"notes": ["Aligned by the mean electrostatic potential, HSE06's valence-band top lies 0.61 eV below r²SCAN's, and its conduction-band bottom 0.30 eV above r²SCAN's, whose gap is 4.13 eV with the supercell's settings. Unless it is said below, a deep level stays put while those edges move, so its depth changes by that edge's shift.", "The charges' crossing (+2/0) lies 0.72 eV above the valence-band top.", "At a charge of 0, it has 1 Ge at 2.15 Å and 2 Al at 2.36 Å, where O had 1 Ge at 1.78 Å and 2 Al at 1.89 Å, and lies 0.7 Å off the site. At a charge of +2, it has 2 Ge at 2.12 to 2.25 Å, where O had 1 Ge at 1.78 Å and 2 Al at 1.89 Å (of which 2 Al are now 3.11 Å away), and lies 1.4 Å off the site. At a charge of −2, it has 2 Al at 2.36 Å, 2 Ge at 2.41 to 2.80 Å and 2 O at 2.71 Å, where O had 1 Ge at 1.78 Å, 2 Al at 1.89 Å and 2 O at 2.74 Å (of which 1 Ge is now 3.70 Å away), and lies 0.9 Å off the site, and one Ge atom has moved 1.8 Å away from the defect's site. At a charge of +1 the defect has the localised hole. 63% of its orbital is on one S, with 18% in all on two O nearby. The S's bond to Ge, of 2.15 Å, lengthens by 0.08 Å, and its 2 bonds to Al, of 2.36 Å, lengthen by 0.17 Å.", "These energies put the crystal 19 meV per atom above its competing phases of other formulas, which is within the functional's error, so it is taken as level with them, which narrows the chemical potentials' range or fixes them.", "The following capture's numbers are only for information, and aren't settled, since the energy of one of its two charges isn't. At a charge of +1 the defect can capture an electron from the conduction-band bottom, which frees 3.71 eV. The atoms then move, by 1.9 amu^½ Å in mass-weighted distance, and give 1.01 eV to phonons, so the emission peaks at 2.71 eV. Of that relaxation, 0.34 eV is the correction for the cell's size, mostly for the ions' polarisation beyond it. The motion and its forces are only those within the cell. By the forces that set off that motion, the phonons' mean energy is 64 meV, and so the Huang–Rhys factor is 16. That makes the band 0.60 eV wide at half its height in the cold, and 0.65 eV at 300 K. The two states' parabolas cross 1.8 eV up, which is the classical barrier to capture without light. Any error in HSE06's gap passes into these energies.", "At a charge of +1 no opposite charge draws the hole, and the perfect crystal may trap one about as deeply, as it did in about half of our other such cases. So that charge's energy and levels aren't settled. At a charge of −2, but for the move of the conduction-band bottom to HSE06's, electrons are bound hardly more deeply than in the perfect crystal, if at all, and may lie on the host. So that charge isn't counted. Whether a charge more positive than 0 is stable isn't known, since that turns on an energy that this method can't give. Whether a charge more negative than 0 is stable isn't known, since that turns on an energy that this method can't give.", "These numbers aren't settled, and are only for information. With the Fermi level at the valence-band top, the formation energy came out at 0.41 eV at a charge of +2, 0.53 eV at +1, 7.30 eV at −1 and 11.18 eV at −2. A localised carrier's energy is from an orbital of the distorted cell without it, and moves with its band edge from r²SCAN to HSE06. Counted from the valence-band top, the runs put the level (+2/+1) at 0.12 eV, the level (+1/0) at 1.32 eV and the level (0/−2) at 4.67 eV."]}, "run_times": {"this_property": ["Our DFT code, r²SCAN single point (10 atoms, 81 k-points): 8 s on 4 vCPUs (AMD EPYC 7R43).", "Our DFT code, HSE06 single point with band energies (10 atoms, 4×4×4 k-mesh, bands at 1 k-point): 8 s on 16 vCPUs (AMD EPYC).", "Our DFT code, r²SCAN single point with band energies (10 atoms, 180 k-points, bands at 4 k-points): 6 s on 4 vCPUs (Intel Xeon 6975P-C).", "Our DFT code, r²SCAN DFPT Γ-point phonons, permittivity and Born charges with their ground state (10 atoms, 81 k-points, further k-points of its own for the field's response): 22 s on 4 vCPUs (AMD EPYC 9R45).", "pydefect, finite-size charge corrections, 42 runs: 2 to 6 s each on 4 vCPUs (AMD EPYC), summing to 2.1 min.", "Its runs, timed or not, include those on the perfect crystal, and any on an element, but not those behind its hull of competing phases."]}}